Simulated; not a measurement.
{"formula": "C4H8N4", "space_group": "P2_1/c", "property": "refractive index and optical absorption", "method": {"name": "r²SCAN+rVV10 by independent particles, moved to HSE06's gap, without excitons, local fields, phonons or spin–orbit coupling", "program": "dft", "known_error": "In our tests on three crystals of molecules or rare-gas atoms the refractive index was 6 to 9% too high, partly because their relaxed cells are denser than the measured ones."}, "notes": ["Local fields, which are strong in a molecule or a molecular ion, would lower the index most along its bonds, and can halve the birefringence.", "The onsets rest on HSE06's gap, which is too narrow in such crystals, and leave out excitons, which lower a real edge and so take back much of that error, or reverse it. In our two tests, that gap lay 0.3 and 0.4 eV above the measured edge of absorption.", "Coordinates of k are in the reciprocal axes of the conventional cell.", "The remaining notes are on the crystal's structure and ground state.", "In a crystal of molecules, the gap in r²SCAN+rVV10 was typically 35 to 45% narrower than by G₀W₀ in our tests."], "values": {"refractive_index_at_long_wavelengths": 1.66, "electronic_permittivity": 2.75, "refractive_index_at_589_nm": 1.68, "refractive_index_at_589_nm_by_polarisation": {"along b": 1.59, "at 25° from c": 1.69, "at 30° from a": 1.75}, "birefringence_at_long_wavelengths": 0.15, "birefringence_at_589_nm": 0.16, "abbe_number": 47, "onset_of_direct_absorption_at_1_per_μm_eV": 6.45, "onset_above_band_gap_eV": 0.15, "onset_of_direct_absorption_at_10_per_μm_eV": 6.61, "direct_absorption_at_589_nm_per_μm": 0, "efficiency_of_an_ideal_solar_cell_0.5_μm_thick_by_direct_absorption_percent": 0.0}, "structure": {"cell": {"a": 5.713, "b": 7.527, "c": 12.402, "beta": 94.49}, "sites": [["C", "4e", 0.0365, 0.0884, 0.2237], ["C", "4e", 0.1555, 0.6524, 0.4308], ["C", "4e", 0.2115, 0.7236, 0.5407], ["C", "4e", 0.2331, 0.0718, 0.3077], ["H", "4e", 0.0665, 0.6999, 0.5911], ["H", "4e", 0.1689, 0.0203, 0.3819], ["H", "4e", 0.2401, 0.6327, 0.0395], ["H", "4e", 0.2727, 0.1316, 0.6504], ["H", "4e", 0.3147, 0.2007, 0.3253], ["H", "4e", 0.3891, 0.1867, 0.0991], ["H", "4e", 0.3682, -0.017, 0.2804], ["H", "4e", 0.3704, 0.6592, 0.576], ["N", "4e", 0.0555, 0.1721, 0.127], ["N", "4e", 0.1758, 0.5225, 0.2746], ["N", "4e", 0.2458, 0.2307, 0.5937], ["N", "4e", 0.2973, 0.5622, 0.3727]], "relaxed_in": "r²SCAN+rVV10", "starting_structure": "a measured one from the Crystallography Open Database"}, "ground_state": {"method": "r²SCAN+rVV10", "program": "dft", "energy_above_hull_meV_per_atom": 200, "magnetic_order": "none"}, "notes_on_the_results": {"notes": ["Every transition is moved up by 1.07 eV, which makes the least direct gap 6.30 eV, as in HSE06. That is also its band gap.", "The transition across r²SCAN+rVV10's least direct gap, at the zone-boundary point k = (0.5, 0, 0), is weak: its Kane energy 2|p|²/m is 0.06 eV, as a mean over polarisations. That is summed over the 2 transitions within about 0.03 eV of the lowest. The first transition at that point whose mean Kane energy is 1 eV or more lies 0.36 eV higher.", "The polarisations' onsets lie close together: their spread, from where one reaches 1 per μm to where all do, is 0.08 eV.", "Up to 13 eV, the mean ε₂, smoothed by 0.1 eV, has peaks of 4.5 at 7.1 eV and 2.4 at 8.1 eV.", "The remaining notes are on the crystal's structure and ground state.", "Its volume ends 8% smaller than in the measured structure from which it began. The calculation leaves out thermal and zero-point expansion."]}, "run_times": {"this_property": ["HSE06 single point with band energies (64 atoms, 18 k-points, bands at 7 k-points): 48 s on 16 vCPUs (Intel Xeon).", "r²SCAN+rVV10 single point with independent-particle optics (64 atoms, 36 k-points, 18-point k-mesh for the optics, 228 bands, k·p interpolation between the k-points): 43 s on 16 vCPUs (Intel Xeon).", "r²SCAN+rVV10 single point with independent-particle optics (64 atoms, 36 k-points, 1 k-point for the optics, 98 empty bands): 26 s on 16 vCPUs (Intel Xeon).", "Together these used 31 vCPU-minutes."]}}